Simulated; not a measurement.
{"formula": "LaMg9Al2", "space_group": "I4_1/amd", "property": "orbital make-up of the electronic states", "method": {"name": "r²SCAN, with Löwdin's projections of the states", "program": "our DFT code", "known_error": "In our tests on 61 crystals, our DFT code and VASP agreed within 0.05 eV on a centre and 1 point on a share nine times in ten, but another choice of orbitals often changes a share by 10 to 60% of itself, and typically moves a centre by 0.1 eV, or by 0.3 for an early metal's d and 0.7 for a metal's p."}, "notes": ["Our DFT code projects the states on free atoms' orbitals, made orthogonal by Löwdin's method, and our own script averages over energy, so counts and shares are approximate.", "A shell's centre is the mean energy of the middle 80% of its filled states, over all its element's atoms, and its marks are the means around their 10% and 90% points. Its count includes its share of the bonds, so a formally empty shell has one too.", "Energies are from the Fermi level, and states are counted down to −12 eV, or −17 for La 5d and Al 3p. A shell may have gaps between its marks, so its centre is a mean and needn't be a level. Weight in a distant band can pull a mark far out, and the centre too.", "Densities of states are of both spins, and are converged to about 5%, except beside narrow peaks and in dips. Those at the Fermi level are averaged over about 0.1 eV, so beside a steep edge they take in its tail.", "The d shell of La is wide enough to take in part of the neighbours' states, so its weight in the filled states and at the Fermi level can be too high.", "The f shell of La is empty in the free atom, so its count is mixed in from other states, and its weight in the filled states and at the Fermi level depends much on the projection."], "caution": "Some of these results are doubtful; see the notes after them.", "values": {"filled_shells": {"La 5d": {"electrons_per_atom": 2.8, "centre_eV": -1.38, "lower_mark_eV": -3.6, "upper_mark_eV": -0.2}, "La 4f": {"electrons_per_atom": 0.1, "centre_eV": -0.9, "lower_mark_eV": -2.6, "upper_mark_eV": -0.1}, "Al 3p": {"electrons_per_atom": 3.7, "centre_eV": -2.52, "lower_mark_eV": -4.9, "upper_mark_eV": -0.9}}, "states_at_the_fermi_level_per_eV_per_atom": 0.52, "mean_states_per_eV_per_atom_in_ranges_from_the_fermi_level": {"−1.5 to 0 eV": 0.43, "−0.3 to 0 eV": 0.5, "0 to 0.3 eV": 0.41, "0 to 1.5 eV": 0.86}, "shares_at_the_fermi_level_percent": {"La 5d": 27, "Al 3p": 14, "La 4f": 2, "the rest": 56}, "states_at_the_fermi_level_per_eV_per_atom_of_its_element": {"La 5d": 1.72, "La 4f": 0.14, "Al 3p": 0.44}}, "structure": {"origin_choice": 2, "cell": {"a": 11.997, "c": 7.695}, "sites": [["La", "4a", 0, 0.75, 0.125], ["Mg", "4b", 0, 0.25, 0.375], ["Mg", "32i", 0.1223, 0.0494, 0.1811], ["Al", "8d", 0, 0, 0.5]], "relaxed_in": "r²SCAN", "starting_structure": "a calculated one from the Alexandria database"}, "ground_state": {"method": "r²SCAN", "program": "our DFT code", "energy_above_hull_meV_per_atom": 61, "magnetic_order": "none"}, "notes_on_the_results": {"notes": ["Within 1.5 eV of the Fermi level the density of states, per eV and atom and averaged over about 0.1 eV, is highest (3.79) at the upper end of that range. Within 1.5 eV of the Fermi level it is lowest (0.31) at −0.75 eV.", "The rest of the states lies in shells that aren't named, such as most elements' outer s, or in no orbital, as between the atoms. At the Fermi level it is so large that the named shells are a poor description. Most metals' empty p shells aren't projected on, so their neighbours' counts and shares take in part of that weight."]}, "run_times": {"this_property": ["Our DFT code, r²SCAN single point with density of states (24 atoms, 6×6×6 k-mesh, 10×10×10 k-mesh for the density of states): 45 s on 16 vCPUs (AMD EPYC)."]}}